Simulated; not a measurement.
{"formula": "TiSnS3", "space_group": "P2_1/m", "property": "Mössbauer parameters", "of": {"nucleus": "119Sn"}, "method": {"name": "r²SCAN+rVV10", "program": "dft", "known_error": "In our tests its isomer shifts missed 27 measured ones by 0.12 mm/s on average, and its splittings were typically a quarter off, and too large for tin(II)."}, "notes": ["The parameters are for atoms at rest. Velocities are for the γ ray of 23.87 keV. The splitting has the sign of eQVzz, for the excited level's tabulated quadrupole moment Q of −132 mb (Stone, IAEA, INDC(NDS)-0833, 2021).", "The isomer shift is against CaSnO₃ or SnO₂, from the density at the nucleus by a straight line that is fitted to the measured shifts of 27 sites. How well it ranks similar crystals hasn't been tested.", "Spin–orbit coupling is left out, which can move the gradients at and beside Sn. In our tests it moved some heavy elements' by next to nothing, and Bi's in Bi₂Se₃ by over half.", "Where the asymmetry is near 1, the signs and Vzz's axis say little."], "caution": "The crystal's structure or ground state is in some doubt; see the notes after the results.", "values": {"sites": {"Sn": {"isomer_shift_mm_per_s": 3.23, "quadrupole_splitting_mm_per_s": -0.89, "Vzz_1e21_V_per_m2": 9.53, "asymmetry": 0.89, "Vzz_axis": "at 89° to its shortest bond (to S)"}}}, "structure": {"cell": {"a": 6.897, "b": 3.567, "c": 8.724, "beta": 92.36}, "sites": [["Ti", "2e", 0.0659, 0.25, 0.1779], ["Sn", "2e", 0.4469, 0.25, 0.7931], ["S", "2e", 0.0768, 0.25, 0.6799], ["S", "2e", 0.3577, 0.25, 0.3448], ["S", "2e", 0.7889, 0.25, 0.9862]], "relaxed_in": "r²SCAN+rVV10", "starting_structure": "a calculated one from the Alexandria database"}, "ground_state": {"method": "r²SCAN+rVV10", "program": "dft", "energy_above_hull_meV_per_atom": 85, "magnetic_order": "none"}, "notes_on_the_results": {"notes": ["By Löwdin's projections, Sn's valence shell holds 1.73 s and 1.74 p electrons, of which the p orbital along the axis of Vzz holds 0.54 electrons, and the two across it 0.60 each on average. These counts move charge from anions to cations, so they compare only between sites with like neighbours, and to about 0.03 electron. In our tests an imbalance of under 0.2 electron followed the gradient poorly. In a few test crystals an s electron was worth about +3.6 mm/s of shift, and a p electron −0.4.", "The remaining notes are on the crystal's structure and ground state.", "Another structure of this formula, one built by analogy with a form of HfSnS₃, in space group Pnma, lies 85 meV per atom below the crystal.", "The ground state's bands, in r²SCAN+rVV10, touch or overlap only slightly, and that functional can close a real gap."]}, "run_times": {"this_property": ["r²SCAN+rVV10 single point with electric field gradients, 2 runs (10 atoms): 22 s (864 k-points) and 34 s (1,900 k-points) on 16 vCPUs (AMD EPYC).", "r²SCAN+rVV10 single point (10 atoms, 400 k-points): 14 s on 16 vCPUs (AMD EPYC).", "Together these used 19 vCPU-minutes."]}}